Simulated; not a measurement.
{"formula": "LiF", "space_group": "Fm-3m", "property": "the elastic constants, and the bulk, shear and Young's moduli", "method": {"name": "small strains, starting from the crystal as relaxed in vdW-DF-cx", "program": "VASP 6.6.1", "run_in": "vdW-DF-cx", "as_run": ["VASP strained the relaxed crystal, in vdW-DF-cx."], "in_general": "The cell is strained slightly along each independent direction, its atoms are relaxed, and the elastic constants are read from the stresses, in the ground state's own method and magnetic order. The moduli are Hill's means for a dense polycrystal at 0 K. They say how a perfect crystal gives at first, and nothing of when it yields or breaks. Our DFT code, VASP or ABINIT gives the forces and stresses, and our own scripts fit the constants to them. Outside our DFT code they also relax the atoms, and they correct VASP's stress for its cutoff."}, "notes": ["VASP strained the relaxed crystal, in vdW-DF-cx."], "values": {"bulk_modulus_in_GPa": 68, "shear_modulus_in_GPa": 53, "Young's_modulus_in_GPa": 126}, "structure": {"cell": {"a": 4.05}, "sites": [["Li", "4a", 0, 0, 0], ["F", "4b", 0.5, 0.5, 0.5]], "relaxed_in": "vdW-DF-cx", "starting_structure": "a measured one from the Crystallography Open Database"}, "notes_on_the_results": {"notes": ["Elastic constants in GPa (atoms relaxed under strains of about 1%): C₁₁ = 125, C₁₂ = 39.8, C₄₄ = 60.3.", "A polycrystal, by Hill's mean: bulk modulus 68.3 GPa, shear modulus 52.6 GPa, Young's modulus 126 GPa, Poisson's ratio 0.19."]}, "run_times": {"this_calculation": ["The learned potential PET-OMat, finite-difference Hessian to precondition DFT's relaxation, 2 runs (2 atoms): 1 s each on 4 vCPUs (AMD EPYC).", "VASP, vdW-DF-cx relaxation in a fixed cell for the elastic constants, 2 runs (2 atoms, 10×10×10 k-mesh, 1 step): 13 to 15 s each on 16 vCPUs (AMD EPYC).", "Together these used 7.6 vCPU-minutes."]}}